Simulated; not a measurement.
{"formula": "V2GeC", "space_group": "P6_3/mmc", "property": "vacancy", "of": {"defect": "Ge vacancy", "charge": 0}, "method": {"name": "r²SCAN supercell, relaxed in a fixed cell", "program": "dft", "known_error": "In 25 pure metals the vacancy's energy was 0.3 eV from the measured one on average and up to 1.1 eV off; no alloy or metallic compound was checked, and of magnetic compounds only two oxides, whose O vacancies were 0.3 and 0.9 eV too high."}, "notes": ["It is in a supercell of 96 atoms that repeats every 10.4 Å.", "In the compound the chemical potential of Ge is at most its element's, and wherever it is lower, the vacancy costs less by as much."], "structure": {"cell": {"a": 3.001, "c": 12.031}, "sites": [["V", "4f", "1/3", "2/3", 0.5888], ["Ge", "2c", "1/3", "2/3", 0.25], ["C", "2a", 0, 0, 0]], "relaxed_in": "r²SCAN", "starting_structure": "a calculated one from the Materials Project"}, "values": {"formation_energy_with_its_atom_put_in_its_element_eV": 1.01, "the_same_with_no_atom_moved_eV": 1.34, "element_as": "Ge (space group Fd-3m)", "change_of_net_moment_muB": 0.0}, "ground_state": {"method": "r²SCAN", "program": "dft", "energy_above_hull_meV_per_atom": 0, "magnetic_order": "none"}, "notes_on_the_results": {"notes": ["Relaxing moves the nearest atoms: 6 V by 0.05 Å outwards; 6 Ge by 0.14 Å inwards.", "A learned potential (PET-OMat) gave DFT its first guess, and found no other low minimum by pushing the atoms around this vacancy."]}, "run_times": {"this_property": ["The learned potential PET-OMat, relaxations of a supercell with a vacancy (95 atoms, 1 defect position): 40 s on 16 vCPUs (AMD EPYC).", "r²SCAN relaxation in a fixed cell, 2 runs (3×3×3 k-mesh): 57 s (96 atoms, 4 steps) and 63 s (95 atoms, 5 steps) on 16 vCPUs (AMD EPYC).", "r²SCAN single point, 4 runs (95 atoms): from 43 s (3×3×3 k-mesh) to 2.2 min (180 k-points) on 16 vCPUs (AMD EPYC), summing to 6.5 min.", "r²SCAN single point, 2 runs (8 atoms): 5 s (324 k-points) and 9 s (2,160 k-points) on 4 vCPUs (Intel Xeon 6975P-C).", "Together these used 2.5 vCPU-hours.", "Its runs, timed or not, include those on the perfect crystal, but not any shared ones behind its element's energy."]}}